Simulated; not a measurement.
{"formula": "In2O3", "crystal": "In2O3", "space_group": "Ia-3", "property": "how much a point defect lowers the lattice thermal conductivity", "of": {"defect": "Cr on In's site", "site": "24d (0.2838, 0, 0.25)", "charge": 1, "unpaired_electrons": 2, "guest's_distance_from_that_site_in_r²SCAN_Å": 0.03, "masses_amu": {"Cr": 52.0, "In": 114.8}, "1e20_per_cm3_as_percent_of_the_atoms": 0.13}, "series": ["Defects on In's site in In2O3, at a charge of +1, as scatterers of heat", "Cr on In's site in In2O3, at each charge, as a scatterer of heat", "Cr on In's site in different crystals, at a charge of +1, as a scatterer of heat"], "method": {"programs": "VASP 6.6.1 for the forces, phono3py 4.13 for three-phonon scattering and the Boltzmann equation, FourPhonon 1.3 for four-phonon scattering, and our own scripts for the sum over the three lowest branches, isotope scattering (by Tamura's formula), relaxations, force constants and T-matrix", "steps": ["The defect's spin and starting structure were taken from a separate search of ours in VASP, among several structures.", "It was relaxed in r²SCAN in supercells of 80 and 160 sites, and from r²SCAN's structure in HSE06 and in PBEsol in 80, each at that method's own lattice constants, in a uniform background charge, with its spin held. Its distances and stretching constants are given for the large supercell in r²SCAN, and for the small one in the other two. ", "In each of those, force constants were calculated for the guest and its first neighbours, and for any far-moved or spin-bearing atoms and their neighbours, by moves of ±0.02 Å, with symmetry used for equivalent atoms. In r²SCAN's small supercell that was done for the nearest 13 atoms, out to about the second neighbours, and every method takes the outer ones' part from there. HSE06 and PBEsol take the change from the small supercell to the large one from r²SCAN. Further out, to about 9 Å, the change in the force constants comes from the defect's strain and the pure crystal's third-order constants.", "Each phonon's rate of scattering is the T-matrix's, which holds to all orders for one defect in an endless crystal (after Mingo and others, 2010). It's averaged over the defect's orientations, multiplied by the concentration, and added to the phonon's other rates. A rate that is given for a frequency is a weighted mean over the phonons within about 12% of it, each scaled to it as the fourth power (or within about 20% and as the square, for the pure crystal's). So near a sharp resonance it can be far from the rate at that very frequency. Mass and bonds interfere, so their separate parts don't add up to the whole. A resonance here is a frequency at which one scattering channel's phase shift rises through an odd multiple of π/2, where that channel scatters as strongly as it can. It may be sharp or very broad, and is counted only if the shift goes on by at least 0.1π before it falls back. The shifts are found with the crystal's spectrum smoothed over about 0.2% of its highest frequency, so a resonance that needs a sharper feature of that spectrum, such as a flat band's edge, isn't counted. In 200 tests on coarser grids of frequencies and wavevectors, 96% gave the same result within 3%. In the others the lowest resonance moved by up to 60%, or was found on only one grid.", "The pure crystal was relaxed in each method, at 0 K and with no thermal expansion. HSE06's was relaxed in r²SCAN with the hybrid's change in the forces and stress added, as found in a supercell of 80 atoms.", "Its harmonic force constants come from moving each atom by ±0.02 Å, in r²SCAN in a supercell of 160 atoms. HSE06's and PBEsol's are those, plus the method's own difference from r²SCAN in 80 atoms. Each supercell has one k-point, away from Γ, and a cutoff of 420 eV. The dipoles' long-range part has VASP's Born charges in PBEsol, and the electronic permittivity in r²SCAN from our DFT code. It's multiplied by 1.06 in HSE06 and 0.88 in PBEsol, as fitted to their distant force constants.", "Its third- and fourth-order constants were fitted to the forces in small, randomly shaken supercells, in r²SCAN and in PBEsol. HSE06 has no fit of its own. It takes r²SCAN's, with the third order multiplied by 1.03, the ratio of the two methods' cubic forces in one shaken supercell.", "The conductivity is the lattice's alone, with three-phonon, four-phonon and natural isotope scattering, and is a mean over directions unless one is named. Relaxation times were summed over a mesh of 343 wavevectors, except in the three lowest branches, which our own script summed over 6,000 distinct ones that crowd towards Γ. There the three- and four-phonon rates are interpolated, with the three-phonon ones near Γ calculated on meshes two and four times as fine. For longer waves than were calculated, both are taken to fall as the square of the frequency. What the full solution of the Boltzmann equation adds to the relaxation times' result was taken from a mesh of 125 wavevectors, and the tunnelling between branches was added."], "known_error": "This method missed our pass mark against measurements at 300 K. For 11 impurities that give few free carriers, r²SCAN's added thermal resistivity is typically off by a factor of 1.6, either way, where the mark was 1.5. The worst three are off by 2.5 to 3, and the conductivity itself typically by 22%. Of 21 pairs of their samples that differ clearly, 15 are in the right order. A twelfth impurity gave no result. No oxide is in that check. It's much worse for dopants that give free carriers. For five in Si, 3C-SiC and GaN, the measured added resistivity is typically four times r²SCAN's, and can be far more, probably because the carriers' own scattering is left out. So these values aren't those of a crystal with that many free carriers. The change in the force constants is cut off beyond the nearest atoms, in every method alike. Against r²SCAN's own forces for a frozen sound wave, on ten dopants, that put the bonds' part of the scattering off by about 10% in the middle of the acoustic band, and by a typical factor of 1.5 (2.7 at worst) at the lowest frequencies tested, either way. Against published calculations of 12 defects, r²SCAN's added resistivity is within 40% for nine. For three shallow dopants it's about two to four times smaller than theirs, which we haven't explained."}, "results": {"r²SCAN": {"mean_conductivity_at_300_K_without_free_carriers_W_per_m_K": {"pure": 12.9, "1e17 per cm³": 12.9, "1e18 per cm³": 12.9, "1e19 per cm³": 12.8, "1e20 per cm³": 12.0, "1e21 per cm³": 8.86}, "defects_per_cm3_that_lower_it_by": {"a tenth": 1.7e+20, "half": "over 1e21"}, "with_1e20_defects_per_cm3": {"fall_at_300_K_percent": 6.6, "added_thermal_resistivity_at_300_K_m_K_per_kW": 5.5, "conductivity_at_300_K_with_part_of_the_scattering_W_per_m_K": {"the change of mass alone": 12.5, "the change of the bonds alone": 12.2}, "other_conductivities_W_per_m_K": {"at 200 K": {"pure": 22.4, "with_defects": 19.9}, "at 400 K": {"pure": 9.29, "with_defects": 8.86}, "at 600 K": {"pure": 6.12, "with_defects": 5.95}, "with boundaries that limit free paths to 20 nm, at 300 K": {"pure": 3.85, "with_defects": 3.59}, "with boundaries that limit free paths to 100 nm, at 300 K": {"pure": 6.41, "with_defects": 5.9}, "with boundaries that limit free paths to 1000 nm, at 300 K": {"pure": 10.1, "with_defects": 9.38}}, "below_which_half_of_the_heat_is_carried_by_relaxation_times_at_300_K": {"frequency_THz": {"pure": 1.6}, "free_path_nm": {"pure": 140}}, "mean_scattering_rates_of_phonons_at_300_K_per_ns": {"0.5 THz": {"by_the_defects": 0.012, "by_their_mass_alone": 0.0046, "by_their_bonds_alone": 0.0079, "in_the_pure_crystal": 4.0}, "1 THz": {"by_the_defects": 0.21, "by_their_mass_alone": 0.07, "by_their_bonds_alone": 0.15, "in_the_pure_crystal": 14}, "1.5 THz": {"by_the_defects": 1.1, "by_their_mass_alone": 0.35, "by_their_bonds_alone": 0.9, "in_the_pure_crystal": 30}, "2 THz": {"by_the_defects": 4.0, "by_their_mass_alone": 1.1, "by_their_bonds_alone": 3.6, "in_the_pure_crystal": 52}, "3 THz": {"by_the_defects": 28, "by_their_mass_alone": 5.9, "by_their_bonds_alone": 25, "in_the_pure_crystal": 110}, "4 THz": {"by_the_defects": 52, "by_their_mass_alone": 23, "by_their_bonds_alone": 39, "in_the_pure_crystal": 190}}}, "lowest_resonance": "none up to 4.8 THz, below which over 90% of the pure crystal's heat is carried", "the_guest's_neighbours": [{"to": "3 O", "distance_Å": 1.91, "stretching_constant_eV_per_Å2": 4.2}, {"to": "1 O", "distance_Å": 1.92, "stretching_constant_eV_per_Å2": 4.0}, {"to": "2 O", "distance_Å": 2.12, "stretching_constant_eV_per_Å2": 0.5}], "In's_neighbours_in_the_pure_crystal": [{"to": "2 O", "distance_Å": 2.14, "stretching_constant_eV_per_Å2": 6.1}, {"to": "2 O", "distance_Å": 2.21, "stretching_constant_eV_per_Å2": 3.6}, {"to": "2 O", "distance_Å": 2.23, "stretching_constant_eV_per_Å2": 3.3}], "principal_stiffnesses_against_moving_that_atom_alone_eV_per_Å2": {"Cr": [17.1, 20.5, 23.2], "In in the pure crystal": [12.9, 16.6, 19.3]}}, "HSE06": {"mean_conductivity_at_300_K_without_free_carriers_W_per_m_K": {"pure": 12.3, "1e17 per cm³": 12.3, "1e18 per cm³": 12.3, "1e19 per cm³": 12.2, "1e20 per cm³": 11.5, "1e21 per cm³": 8.57}, "defects_per_cm3_that_lower_it_by": {"a tenth": 1.8e+20, "half": "over 1e21"}, "with_1e20_defects_per_cm3": {"fall_at_300_K_percent": 6.3, "added_thermal_resistivity_at_300_K_m_K_per_kW": 5.5, "conductivity_at_300_K_with_part_of_the_scattering_W_per_m_K": {"the change of mass alone": 12.0, "the change of the bonds alone": 11.6}, "other_conductivities_W_per_m_K": {"at 200 K": {"pure": 21.1, "with_defects": 18.9}, "at 400 K": {"pure": 8.93, "with_defects": 8.53}, "at 600 K": {"pure": 5.99, "with_defects": 5.83}, "with boundaries that limit free paths to 20 nm, at 300 K": {"pure": 3.85, "with_defects": 3.59}, "with boundaries that limit free paths to 100 nm, at 300 K": {"pure": 6.29, "with_defects": 5.8}, "with boundaries that limit free paths to 1000 nm, at 300 K": {"pure": 9.77, "with_defects": 9.06}}, "below_which_half_of_the_heat_is_carried_by_relaxation_times_at_300_K": {"frequency_THz": {"pure": 1.6}, "free_path_nm": {"pure": 130}}, "mean_scattering_rates_of_phonons_at_300_K_per_ns": {"0.5 THz": {"by_the_defects": 0.012, "by_their_mass_alone": 0.0043, "by_their_bonds_alone": 0.0077, "in_the_pure_crystal": 4.2}, "1 THz": {"by_the_defects": 0.21, "by_their_mass_alone": 0.066, "by_their_bonds_alone": 0.15, "in_the_pure_crystal": 14}, "1.5 THz": {"by_the_defects": 1.1, "by_their_mass_alone": 0.33, "by_their_bonds_alone": 0.87, "in_the_pure_crystal": 32}, "2 THz": {"by_the_defects": 3.8, "by_their_mass_alone": 1.0, "by_their_bonds_alone": 3.4, "in_the_pure_crystal": 55}, "3 THz": {"by_the_defects": 32, "by_their_mass_alone": 5.8, "by_their_bonds_alone": 30, "in_the_pure_crystal": 120}, "4 THz": {"by_the_defects": 57, "by_their_mass_alone": 23, "by_their_bonds_alone": 45, "in_the_pure_crystal": 210}}}, "lowest_resonance": "none up to 4.8 THz, below which over 90% of the pure crystal's heat is carried", "the_guest's_neighbours": [{"to": "2 O", "distance_Å": 1.9, "stretching_constant_eV_per_Å2": 4.2}, {"to": "2 O", "distance_Å": 1.92, "stretching_constant_eV_per_Å2": 3.7}, {"to": "2 O", "distance_Å": 2.11, "stretching_constant_eV_per_Å2": 0.1}], "In's_neighbours_in_the_pure_crystal": [{"to": "2 O", "distance_Å": 2.13, "stretching_constant_eV_per_Å2": 5.9}, {"to": "2 O", "distance_Å": 2.21, "stretching_constant_eV_per_Å2": 3.4}, {"to": "2 O", "distance_Å": 2.22, "stretching_constant_eV_per_Å2": 3.3}], "principal_stiffnesses_against_moving_that_atom_alone_eV_per_Å2": {"Cr": [17.8, 21.3, 24.3], "In in the pure crystal": [12.9, 16.7, 19.6]}}, "PBEsol": {"mean_conductivity_at_300_K_without_free_carriers_W_per_m_K": {"pure": 12.2, "1e17 per cm³": 12.2, "1e18 per cm³": 12.2, "1e19 per cm³": 12.1, "1e20 per cm³": 11.4, "1e21 per cm³": 8.3}, "defects_per_cm3_that_lower_it_by": {"a tenth": 1.6e+20, "half": "over 1e21"}, "with_1e20_defects_per_cm3": {"fall_at_300_K_percent": 7.0, "added_thermal_resistivity_at_300_K_m_K_per_kW": 6.1, "conductivity_at_300_K_with_part_of_the_scattering_W_per_m_K": {"the change of mass alone": 11.9, "the change of the bonds alone": 11.5}, "other_conductivities_W_per_m_K": {"at 200 K": {"pure": 21.1, "with_defects": 18.7}, "at 400 K": {"pure": 8.81, "with_defects": 8.37}, "at 600 K": {"pure": 5.85, "with_defects": 5.67}, "with boundaries that limit free paths to 20 nm, at 300 K": {"pure": 3.67, "with_defects": 3.4}, "with boundaries that limit free paths to 100 nm, at 300 K": {"pure": 6.1, "with_defects": 5.59}, "with boundaries that limit free paths to 1000 nm, at 300 K": {"pure": 9.62, "with_defects": 8.85}}, "below_which_half_of_the_heat_is_carried_by_relaxation_times_at_300_K": {"frequency_THz": {"pure": 1.5}, "free_path_nm": {"pure": 130}}, "mean_scattering_rates_of_phonons_at_300_K_per_ns": {"0.5 THz": {"by_the_defects": 0.015, "by_their_mass_alone": 0.005, "by_their_bonds_alone": 0.0099, "in_the_pure_crystal": 4.2}, "1 THz": {"by_the_defects": 0.25, "by_their_mass_alone": 0.077, "by_their_bonds_alone": 0.19, "in_the_pure_crystal": 14}, "1.5 THz": {"by_the_defects": 1.3, "by_their_mass_alone": 0.38, "by_their_bonds_alone": 1.1, "in_the_pure_crystal": 31}, "2 THz": {"by_the_defects": 5.0, "by_their_mass_alone": 1.2, "by_their_bonds_alone": 4.6, "in_the_pure_crystal": 56}, "3 THz": {"by_the_defects": 34, "by_their_mass_alone": 6.3, "by_their_bonds_alone": 33, "in_the_pure_crystal": 120}, "4 THz": {"by_the_defects": 54, "by_their_mass_alone": 23, "by_their_bonds_alone": 43, "in_the_pure_crystal": 190}}}, "lowest_resonance": "none up to 4.6 THz, below which over 90% of the pure crystal's heat is carried", "the_guest's_neighbours": [{"to": "2 O", "distance_Å": 1.9, "stretching_constant_eV_per_Å2": 3.9}, {"to": "2 O", "distance_Å": 1.92, "stretching_constant_eV_per_Å2": 3.5}, {"to": "2 O", "distance_Å": 2.1, "stretching_constant_eV_per_Å2": 0.6}], "In's_neighbours_in_the_pure_crystal": [{"to": "2 O", "distance_Å": 2.14, "stretching_constant_eV_per_Å2": 5.8}, {"to": "2 O", "distance_Å": 2.21, "stretching_constant_eV_per_Å2": 3.5}, {"to": "2 O", "distance_Å": 2.23, "stretching_constant_eV_per_Å2": 3.3}], "principal_stiffnesses_against_moving_that_atom_alone_eV_per_Å2": {"Cr": [16.0, 19.3, 22.2], "In in the pure crystal": [12.3, 15.7, 18.3]}}}, "agreement": "At 300 K, 1e20 of these defects per cm³ lower the mean conductivity by 6.6% in r²SCAN, 6.3% in HSE06 and 7% in PBEsol. So the methods agree closely on the added resistivity, whose largest value is 1.12 times the smallest. Beside that of the In that it replaces, the guest's mean stiffness is 25% higher in r²SCAN, 29% higher in HSE06 and 24% higher in PBEsol. In every method the change of the bonds alone scatters more than that of mass. None of them has a resonance in the range that was searched.", "structure": {"host": {"cell_in_Å": {"r²SCAN": {"a": 10.176}, "HSE06": {"a": 10.151}, "PBEsol": {"a": 10.17}}, "sites_in_r²SCAN": [["In", "8a", 0.0, 0.0, 0.0], ["In", "24d", 0.2838, 0.0, 0.25], ["O", "48e", 0.0954, 0.1402, 0.6321]], "starting_structure": "a measured one from the Crystallography Open Database"}, "the_guest's_place_in_r²SCAN_as_fractions_of_the_cell": [0.281, 0.0, 0.25], "nearby_atoms_in_r²SCAN_in_Å_from_the_guest_with_x_along_a_and_y_in_the_plane_of_a_and_b": [["Cr", 0.0, 0.0, 0.0], ["O", -1.37, 0.88, 1.0], ["O", -1.37, -0.87, -1.0], ["O", 0.63, 1.19, -1.37], ["O", 0.63, -1.19, 1.37], ["O", 1.21, -1.32, -1.13], ["O", 1.21, 1.32, 1.13], ["In", -0.29, 2.17, 2.52], ["In", -0.29, -2.17, -2.52], ["In", 2.22, 0.0, -2.52], ["In", 2.22, 0.0, 2.52], ["In", 2.22, 2.52, -0.31], ["In", 2.22, -2.52, 0.31]]}, "notes": {"on all the methods": ["These values are for this defect alone, spread at random, with no clusters or precipitates. The higher concentrations may be far more than the crystal can dissolve.", "A charged defect comes with free carriers or with other defects that balance its charge, and their own scattering is left out, as is any heat that carriers conduct. For a shallow dopant, the free carriers can scatter more than the dopant does.", "The charge's pull on the ions is included only within the supercell. In 16 tests in r²SCAN, carrying it on to 11 Å by Coulomb's law typically raised the added resistivity by about 10% (from −4 to +21%), so it's probably a little low here, unless other charges screen that pull. The rates at the lowest frequencies typically rose by half, and at most nearly threefold, while some others fell. In 56 more tests it moved the lowest resonance by over 10% in about a tenth, and at most by a factor of two.", "Scattering by the defect's spin, or by its hopping between equivalent distortions, is left out.", "Spin–orbit coupling is left out.", "In r²SCAN, the added resistivity at 1e20 per cm³ changes by 2.9% without the finest mesh of wavevectors, by relaxation times, and by 11% if the second neighbours' own force constants come from the strain alone.", "The pure crystal's own force constants and scattering rates were calculated once beforehand, in 3,267 core-hours, which the runs below leave out.", "VASP prints its BRMIX warning once in a charged cell's first, rough run, since that starts from neutral atoms' density. That one is harmless."]}, "run_times": ["r²SCAN relaxation in VASP, 3 runs (80 to 160 atoms): 1,034 to 5,715 s each on 32 vCPUs (AMD EPYC).", "r²SCAN force constants in VASP, 8 runs (80 to 160 atoms): 958 to 9,214 s each on 32 vCPUs (AMD EPYC, Intel Xeon).", "the change in the force constants, and the supercell's stability, 4 runs: 1 to 2 s each on 4 vCPUs (AMD EPYC, Intel Xeon).", "the T-matrix, and the Boltzmann equation in phono3py, 3 runs: 277 to 316 s each on 16 vCPUs (AMD EPYC, Intel Xeon).", "the scattering's phase shifts, for any resonances, 3 runs: 92 to 100 s each on 16 vCPUs (AMD EPYC, Intel Xeon).", "HSE06 relaxation in VASP (80 atoms): 1,872 s on 32 vCPUs (Intel Xeon).", "HSE06 single point, with the orbitals' phases, in VASP (80 atoms): 835 s on 32 vCPUs (Intel Xeon).", "HSE06 force constants in VASP, 4 runs (80 atoms): 3,771 to 5,829 s each on 32 vCPUs (AMD EPYC, Intel Xeon).", "PBEsol relaxation in VASP (80 atoms): 503 s on 16 vCPUs (Intel Xeon).", "PBEsol force constants in VASP, 2 runs (80 atoms): 1,199 to 2,759 s each on 16 vCPUs (AMD EPYC)."]}